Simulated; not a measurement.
{"formula": "AgTeO4", "space_group": "P-1", "property": "refractive index and optical absorption", "method": {"name": "r²SCAN by independent particles, moved to HSE06's gap, without excitons, local fields, phonons or spin–orbit coupling", "program": "dft", "known_error": "We have no test on magnets, and in our tests on 54 other crystals with direct gaps over 1.2 eV, it missed the refractive index measured below the gap by 3% on average."}, "notes": ["The onsets share the error of HSE06's gap. We have no test on such magnets, and in our tests on 44 magnetic insulators of 3d metals HSE06 missed the measured gap by 0.7 eV on average.", "Coordinates of k are in the reciprocal axes of the conventional cell.", "The remaining notes are on the crystal's structure and ground state.", "r²SCAN can choose the wrong magnetic order, or give one to a crystal that really has none."], "caution": "Some of these results are doubtful; see the notes after them.", "values": {"refractive_index_at_long_wavelengths": 2.52, "electronic_permittivity": 6.45, "refractive_index_at_589_nm": 3.81, "refractive_index_at_589_nm_by_polarisation": {"at 26° from a": 3.55, "at 41° from b": 2.98, "at 26° from c": 4.94}, "birefringence_at_long_wavelengths": 0.878, "birefringence_at_589_nm": 1.961, "abbe_number": null, "onset_of_direct_absorption_at_1_per_μm_eV": 1.99, "onset_above_band_gap_eV": 0.23, "onset_of_direct_absorption_at_10_per_μm_eV": 2.0, "direct_absorption_at_589_nm_per_μm": 48, "efficiency_of_an_ideal_solar_cell_0.5_μm_thick_by_direct_absorption_percent": 19.9}, "structure": {"cell": {"a": 5.005, "b": 5.379, "c": 6.184, "alpha": 94.58, "beta": 107.43, "gamma": 90.34}, "sites": [["Ag", "2i", 0.2034, 0.7443, 0.4882], ["Te", "1a", 0, 0, 0], ["Te", "1e", 0.5, 0.5, 0], ["O", "2i", 0.0179, 0.045, 0.3102], ["O", "2i", 0.2154, 0.7048, 0.0906], ["O", "2i", 0.2832, 0.4485, 0.6929], ["O", "2i", 0.3468, 0.2023, 0.0831]], "relaxed_in": "r²SCAN", "starting_structure": "a calculated one from the Alexandria database"}, "ground_state": {"method": "r²SCAN", "program": "dft", "energy_above_hull_meV_per_atom": 72, "magnetic_order": "antiferromagnetic"}, "notes_on_the_results": {"notes": ["Every transition is moved up by 1.37 eV, which makes the least direct gap 1.99 eV, as in HSE06. The band gap in HSE06 is 1.76 eV, and without phonons nothing is absorbed between the two.", "The transition across r²SCAN's least direct gap, at the zone-boundary point k = (0.5, 0.5, −0.5), is weak: its Kane energy 2|p|²/m is 0.10 eV, as a mean over polarisations. No transition at that point up to 3.0 eV higher has a mean Kane energy of 1 eV. But absorption is strong just above that gap, so the transition across the least direct gap doesn't describe the edge.", "The polarisations' onsets lie close together: their spread, from where one reaches 1 per μm to where all do, is 0.01 eV.", "Up to 9 eV, the mean ε₂, smoothed by 0.1 eV, has peaks of 13 at 2.1 eV, 4.6 at 3.3 eV and 3.2 at 4.8 eV.", "Light of 589 nm lies above the direct gap, so the index there is the real part of a complex one, which we haven't tested and which can change fast with the wavelength. The mean index doesn't rise from 656 nm to 486, where it is 3.46 and 2.17, so it has no Abbe number.", "The mean indices, the absorption, its onsets and the efficiency are from n and k averaged over the three principal polarisations, whose permittivities are the eigenvalues of the complex tensor. The electronic permittivity is the mean of those eigenvalues in the static limit, and so needn't be the mean index squared. At 589 nm the three polarisations have indices of 2.47, 4.22 and 4.74, and coefficients 4πk/λ of 11, 62 and 71 per μm. The principal polarisations aren't all linear here, so their indices differ from those of linear ones, which give the birefringence. Where the polarisations differ much, a real film or powder can be far from their mean, depending on its grains' size and orientation.", "Sunlight (AM1.5G) offers 20.8 mA/cm² above the band gap of 1.76 eV, of which a film 500 nm thick on a mirror, with no reflection at its front, absorbs 14.9 by direct transitions. With only the radiative loss of a perfect absorber with that gap, a film's efficiency would be 19.9%. That is as uncertain as the absorption near the edge.", "The shift exceeds the gap that it corrects, so the strength of the absorption near the edge is uncertain. Where that absorption is strong, the index is uncertain too, even at long wavelengths. In a magnet one shift for all transitions is crude, and those within an ion's own shell, which colour many such crystals, are missing. If p, d or f levels of Te form a band edge, spin–orbit coupling mixes them, which can brighten a weak or forbidden transition, though not one that parity forbids.", "The remaining notes are on the crystal's structure and ground state.", "The crystal's relaxation began in space group C2/c with 12 atoms in the primitive cell, and didn't keep that symmetry.", "The crystal lies 72 meV per atom above another structure of this formula, one built by analogy with a form of AgNpO₄, in space group P2_1/c.", "In r²SCAN, a gap as narrow as this crystal's is often half the real one, or less."]}, "run_times": {"this_property": ["HSE06 single point with band energies (12 atoms, 48 k-points, bands at 5 k-points, spin-polarised): 59 s on 16 vCPUs (Intel Xeon).", "r²SCAN single point with independent-particle optics (12 atoms, 240 k-points, 120-point k-mesh for the optics, 95 bands, k·p interpolation between the k-points, spin-polarised): 49 s on 16 vCPUs (Intel Xeon).", "r²SCAN single point with independent-particle optics (12 atoms, 240 k-points, 1 k-point for the optics, 16 empty bands, spin-polarised): 68 s on 16 vCPUs (Intel Xeon).", "Together these used 47 vCPU-minutes."]}}